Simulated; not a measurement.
{"formula": "ScVO4", "space_group": "Cmcm", "property": "point defect", "of": {"defect": "interstitial O"}, "method": {"name": "HSE06 supercell at one k-point, with the atoms held where r²SCAN left them after a search in PBEsol, and corrected for its size", "program": "VASP 6.6.1, with our DFT code for the band gap and the permittivities, and pydefect 0.10.1 for the correction"}, "notes": ["Charges from +4 to −2 were calculated, in a supercell of 72 atoms whose images lie 9.5 Å apart. There, at one mean-value k-point, away from Γ, VASP relaxed 22 defect structures with PBEsol, and then, with r²SCAN, the best at each charge that the defect held. A relaxation stops, often at its first step in the second functional, once it is predicted to gain under 4 meV more in the first or 8 meV in the second, and that gain is counted. One that runs out of steps may have up to 50 meV left. The size correction (after Kumagai and Oba) uses a static permittivity of 12.6 to 14.8 by axis.", "VASP then ran HSE06 on six of the defect's structures and on the perfect cell, with the atoms held. Those are the states that were stable in r²SCAN or might become so, and the hybrid hasn't tested any other charge. The valence-band top is the perfect cell's highest level, moved by r²SCAN's step from its k-point to the true top, and the gap of 4.6 eV is HSE06's by our DFT code.", "Each charge's spin was chosen at a k-point that splits degenerate levels, and in PBEsol unless another came close there, so a higher one may be the true one. Only its likeliest places were calculated, so a lower one may have been missed. Only the nearest neighbours are listed, so longer bonds may be left out.", "The remaining notes are on the crystal's structure and ground state.", "In our tests on thirteen oxides of pentavalent V, the gap in r²SCAN was from 13% narrower than the measured one to 30% wider, and more often wider."], "caution": "Some of these results are doubtful; see the notes after them.", "structure": {"cell": {"a": 5.682, "b": 8.43, "c": 6.518}, "sites": [["Sc", "4a", 0, 0, 0], ["V", "4c", 0, 0.3599, 0.25], ["O", "8f", 0, 0.2449, 0.0433], ["O", "8g", 0.24, 0.9752, 0.25]], "relaxed_in": "r²SCAN", "starting_structure": "a calculated one from the Open Quantum Materials Database"}, "values": {"host_band_gap_eV": 4.63, "stable_charges": [2, 1, 0, -2], "transition_levels": [{"charges": "+2/+1", "above_valence_band_eV": 0.39, "below_conduction_band_eV": 4.24}, {"charges": "+1/0", "above_valence_band_eV": 1.92, "below_conduction_band_eV": 2.71}, {"charges": "0/-2", "above_valence_band_eV": 3.11, "below_conduction_band_eV": 1.52}]}, "ground_state": {"method": "r²SCAN", "program": "our DFT code", "energy_above_hull_meV_per_atom": 13, "magnetic_order": "none"}, "notes_on_the_results": {"notes": ["As the Fermi level rises through the gap, the defect's charge goes from +2 to +1, then 0, then −2. (+2/+1) lies 0.39 eV above the valence-band top and 4.24 eV below the conduction-band bottom. (+1/0) lies 1.92 eV above the valence-band top and 2.71 eV below the conduction-band bottom. (0/−2) lies 3.11 eV above the valence-band top and 1.52 eV below the conduction-band bottom. It takes more than one electron at once (negative U), and there the charge −1 lies 0.25 eV higher.", "Counting from the valence-band top, the study from r²SCAN's energies, in the same gap, has (+2/+1) at 0.19 eV; (+1/0) at 1.81 eV; (0/−2) at 2.92 eV.", "At a charge of −2, it has 2 V at 1.94 Å, 1 Sc at 2.04 Å and 2 O at 2.32 Å. At a charge of 0, it has 1 O at 1.47 Å. At a charge of +1, with one unpaired electron and 88% of the atoms' spin on two O, it has 1 O at 1.35 Å. At a charge of +2, it has 2 O at 1.46 Å.", "At a charge of +3, HSE06 leaves a force of 2.6 eV/Å, net of any in the perfect cell, on an atom of a localised state that misses being stable by 0.42 eV, so that state might gain up to some tenths of an eV by relaxing.", "In the study in r²SCAN, the last hole at a charge of +2 is bound hardly more deeply, if at all, than one that traps itself in the perfect crystal, which gains 0.45 eV with its self-interaction avoided. So it may belong or pass to the host, and that charge may not be stable. In such a compound of V, HSE06's gap may be too wide as well as too narrow, and the levels' depths err with it.", "The remaining notes are on the crystal's structure and ground state.", "The crystal lies 13 meV per atom above another structure of this formula, a measured one (COD 4501809) in space group I4_1/amd."], "on_the_method": {"known_error": "This sort of defect wasn't checked systematically, but donors' levels deeper than 0.1 eV were 0.3 eV from measured ones on average, and anion vacancies' 0.5 eV."}}, "run_times": {"this_property": ["Our DFT code, r²SCAN single point (12 atoms, 60 k-points): 7 s on 4 vCPUs (AMD EPYC).", "Our DFT code, HSE06 single point with band energies (12 atoms, 45 k-points, bands at 5 k-points): 53 s on 16 vCPUs (AMD EPYC).", "Our DFT code, r²SCAN single point with band energies (12 atoms, 180 k-points, bands at 4 k-points): 8 s on 4 vCPUs (AMD EPYC).", "Our DFT code, r²SCAN DFPT Γ-point phonons, permittivity and Born charges with their ground state (12 atoms, 60 k-points, further k-points of its own for the field's response): 19 s on 16 vCPUs (AMD EPYC).", "pydefect, finite-size charge corrections, 27 runs: 2 to 4 s each on 4 vCPUs, summing to 72 s.", "Its runs, timed or not, include those on the perfect crystal, and the semilocal search for the defect's structures."]}}